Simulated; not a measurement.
{"formula": "Fe2TiTe3", "space_group": "P2_1/m", "property": "one free layer's structure and bands, and the energy to peel it off the crystal", "method": {"name": "r²SCAN+rVV10", "program": "dft", "known_error": "Layers with moments or a Hubbard U are all but untested against measurement, and in our tests of r²SCAN+rVV10 on others its exfoliation energies lay within the wide scatter of measurements for three crystals and 35% under the one measurement for a fourth, and of gapless layers only graphene has been compared, whose work function it put 0.3 eV too low."}, "notes": ["The layer's values leave out spin–orbit coupling.", "The free layer keeps the order of spins that it has within the crystal, and no other was tried.", "r²SCAN can give a metal moments that the real one lacks, so the layer's may be false, and so may the bands that it has with them.", "The shortest contact between the crystal's layers is Te–Te.", "The layer was relaxed with about 14 Å of vacuum between its images, keeping its symmetry, and wasn't tested for distortions or unstable vibrations. Its cell is converged to about 0.3% by its stress, with any steps made between relaxations in fixed cells.", "The space group and the ground state are the bulk crystal's, as are the sizes of the errors in the later notes, though their warnings about the method hold for the layer too.", "The remaining notes are on the crystal's structure and ground state.", "r²SCAN+rVV10 can give a metal moments that are too large, or that the real one lacks, and can choose the wrong order.", "r²SCAN puts the magnetic metals Cr, Fe and Co too low in energy beside many of their compounds, so this crystal's energy above the hull may be too high."], "values": {"exfoliation_energy_meV_per_Å2": 20.3, "exfoliation_energy_meV_per_atom": 71, "layer_band_gap_eV": 0.0, "layer_states_at_fermi_level_per_eV_per_atom": 0.2, "layer_work_function_eV": 4.63, "layer_magnetic_order": "antiferromagnetic", "layer_thickness_between_outermost_nuclei_Å": 3.79, "layer_strain_when_freed_percent": 0.0, "layer_spacing_in_the_crystal_Å": 6.93, "shortest_contact_between_layers_Å": 3.94}, "structure": {"free_layer": {"layer_group_in_its_standard_setting": "p2_1/m11", "cell": {"a": 3.706, "b": 22.75, "gamma": 90.0}, "columns": ["element", "x", "y", "height_Å", "moment_within_its_sphere_μB"], "atoms": [["Fe", 0.75, 0.4822, -0.691, -2.88], ["Fe", 0.75, 0.9822, -0.691, 2.88], ["Fe", 0.75, 0.2978, -0.094, -2.92], ["Fe", 0.75, 0.7978, -0.094, 2.92], ["Fe", 0.25, 0.2022, 0.094, 2.92], ["Fe", 0.25, 0.7022, 0.094, -2.92], ["Fe", 0.25, 0.0178, 0.691, 2.88], ["Fe", 0.25, 0.5178, 0.691, -2.88], ["Ti", 0.75, 0.1073, -0.138, -0.68], ["Ti", 0.75, 0.6073, -0.138, 0.68], ["Ti", 0.25, 0.3927, 0.138, 0.68], ["Ti", 0.25, 0.8927, 0.138, -0.68], ["Te", 0.75, 0.3794, -1.897, -0.04], ["Te", 0.75, 0.8794, -1.897, 0.04], ["Te", 0.25, 0.0495, -1.89, 0.04], ["Te", 0.25, 0.5495, -1.89, -0.04], ["Te", 0.75, 0.2072, -1.732, 0.01], ["Te", 0.75, 0.7072, -1.732, -0.01], ["Te", 0.25, 0.2928, 1.732, -0.01], ["Te", 0.25, 0.7928, 1.732, 0.01], ["Te", 0.75, 0.4505, 1.89, -0.04], ["Te", 0.75, 0.9505, 1.89, 0.04], ["Te", 0.25, 0.1206, 1.897, 0.04], ["Te", 0.25, 0.6206, 1.897, -0.04]], "relaxed_in": "r²SCAN+rVV10"}, "bulk_crystal": {"cell": {"a": 7.828, "b": 3.706, "c": 10.396, "beta": 104.21}, "sites": [["Fe", "2e", 0.0334, 0.25, 0.4319], ["Fe", "2e", 0.6079, 0.25, 0.091], ["Ti", "2e", 0.2239, 0.25, 0.7101], ["Te", "2e", 0.5813, 0.25, 0.8346], ["Te", "2e", 0.7161, 0.25, 0.4852], ["Te", "2e", 0.949, 0.25, 0.1695]], "relaxed_in": "r²SCAN+rVV10", "starting_structure": "a calculated one from the Alexandria database"}}, "ground_state": {"method": "r²SCAN+rVV10", "program": "dft", "energy_above_hull_meV_per_atom": 53, "magnetic_order": "antiferromagnetic"}, "notes_on_the_results": {"notes": ["The cell given is the layer's magnetic one, with 2 times the area of its chemical cell."]}, "run_times": {"this_property": ["r²SCAN+rVV10 single point, 11 runs (24 atoms, spin-polarised): from 52 s (45 k-points, cell with vacuum) to 7.9 min (450 k-points) on 16 vCPUs (Intel Xeon), summing to 45 min.", "r²SCAN+rVV10 relaxation in a fixed cell (24 atoms, 45 k-points, spin-polarised, cell with vacuum, 5 steps): 89 s on 16 vCPUs (Intel Xeon).", "r²SCAN+rVV10 single point with band energies (24 atoms, 45 k-points, bands at 73 k-points, spin-polarised, cell with vacuum): 5.2 min on 16 vCPUs (Intel Xeon).", "Together these used 14 vCPU-hours."]}}